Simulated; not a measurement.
{"formula": "Co2Ni5Pd2", "space_group": "C2/m", "property": "relaxed structure and formation energy", "method": {"name": "r²SCAN", "program": "dft", "known_error": "On magnetic metals in our tests, it missed measured formation enthalpies by 0.08 eV per atom and volumes by 2% on average. Its competing phases and elements may have used any of our builds. Put on one zero, their energies agreed within 0.13 meV per atom in nine of ten, but about one magnetic run in fifty ended in another state."}, "notes": ["A learned potential took the relaxation's first steps, and DFT finished it. No distortion of lower symmetry was looked for, except any that an order of spins or orbitals brings, so the crystal may be unstable against one.", "The hull is built from a list of measured and predicted phases of these elements, in the same method. Most of those were relaxed by a learned potential and then loosely by DFT, which in a few left the potential's cell as it was.", "In our tests the cohesive energies of 22 transition metals missed by 0.4 eV per atom on average, and a compound carries its elements' errors in proportion.", "The states at the Fermi level are averaged over about 0.1 eV.", "A label such as Ni1 counts that element's sites, in the structure's order.", "The formation energy is relative to ferromagnetic fcc Co (lower in r²SCAN than its usual form), ferromagnetic fcc Ni and fcc Pd (ferromagnetic in r²SCAN, unlike the real metal; the moments lower that metal by about 10 meV per Pd atom).", "Our list of phases has no other structure of this formula, so none was compared.", "r²SCAN puts the magnetic metals Cr, Fe and Co too low in energy beside many of their compounds, so one that has been made can seem unstable, most of all where that element is among its competing phases. In our tests, the formation energies of CoSb, Co₂P, Zr₂Co, HfCo₂, FeGe, FeSi and Cr₃Si lay about 0.1 to 0.2 eV per atom above measured ones, but those of Pt's alloys with Cr or Fe (CrPt₃, FePt, FePt₃ and Fe₃Pt) lay about as far below.", "r²SCAN can give a metal moments that are too large, or that the real one lacks, and can choose the wrong order."], "values": {"formation_energy_eV_per_atom": 0.033, "energy_above_hull_meV_per_atom": 51, "cohesive_energy_eV_per_atom": 4.51, "band_gap_eV": 0.0, "states_at_fermi_level_per_eV_per_atom": 0.84, "unenhanced_sommerfeld_coefficient_mJ_per_K2_per_mol_of_atoms": 1.98, "density_g_per_cm3": 9.89, "volume_Å3_per_atom": 11.65, "magnetic_order": "ferromagnetic", "kind_of_order_is_decided_in_this_method": true, "net_moment_μB_per_formula_unit": 8.28, "dimensions_of_bonding": 3, "is_polar": false, "nearest_neighbours_Å": {"Ni–Ni": 2.43, "Co–Ni": 2.47, "Ni–Pd": 2.51}, "neighbours": {"Co": "7 Ni at 2.47 to 2.57 Å, 2 Co at 2.54 Å and 3 Pd (1 at 2.54 and 2 at 2.55 Å) [cuboctahedron]", "Ni1": "4 Pd at 2.51 Å, 6 Ni (2 at 2.57 and 4 at 2.59 Å) and 2 Co at 2.57 Å [cuboctahedron]", "Ni2": "5 Ni at 2.43 to 2.73 Å, 3 Co (2 at 2.48 and 1 at 2.54 Å) and 4 Pd (2 at 2.59 and 2 at 2.63 Å) [cuboctahedron]", "Ni3": "7 Ni at 2.43 to 2.59 Å, 3 Co (1 at 2.47 and 2 at 2.54 Å) and 2 Pd at 2.55 and 2.59 Å [cuboctahedron]", "Pd": "8 Ni at 2.51 to 2.63 Å, 3 Co (1 at 2.54 and 2 at 2.55 Å) and 1 Pd at 2.63 Å [cuboctahedron]"}, "lowest_mixture_of_other_formulas": [{"formula": "CoNi", "space_group": "Pmma", "share_of_atoms": 0.37, "formation_energy_eV_per_atom": -0.024, "structure_is_from": "our own calculations"}, {"formula": "CoNi8", "space_group": "I4/mmm", "share_of_atoms": 0.333, "formation_energy_eV_per_atom": -0.007, "structure_is_from": "Alexandria"}, {"formula": "NiPd3", "space_group": "P4/mmm", "share_of_atoms": 0.296, "formation_energy_eV_per_atom": -0.023, "structure_is_by_analogy": true}], "energy_above_that_mixture_meV_per_atom": 51}, "structure": {"cell": {"a": 10.895, "b": 3.586, "c": 5.656, "beta": 108.46}, "sites": [["Co", "4i", 0.2247, 0, 0.3325], ["Ni", "2a", 0, 0, 0], ["Ni", "4i", 0.1196, 0, 0.675], ["Ni", "4i", 0.3282, 0, 0.0019], ["Pd", "4i", 0.4428, 0, 0.6724]], "relaxed_in": "r²SCAN", "before_relaxation": {"source": "a calculated one from the Alexandria database", "space_group": "C2/m", "cell": {"a": 10.97, "b": 3.606, "c": 5.758, "beta": 108.31}, "sites": [["Co", "4i", 0.2257, 0, 0.3323], ["Ni", "2a", 0, 0, 0], ["Ni", "4i", 0.1202, 0, 0.6748], ["Ni", "4i", 0.3283, 0, 0.0022], ["Pd", "4i", 0.4426, 0, 0.6726]]}}, "run_times": {"relaxation_and_ground_state": ["The learned potential PET-OMat, first guess at the structure, which DFT may not use (9 atoms): 10 s on 4 vCPUs (AMD EPYC).", "r²SCAN single point, 2 runs (9 atoms): 16 s (100 k-points, spin-polarised) and 17 s (432 k-points, light settings) on 4 vCPUs (AMD EPYC).", "r²SCAN single point, 40 runs (spin-polarised): from 9 s (9 atoms, 450 k-points, light settings) to 1.9 min (18 atoms, 216 k-points, light settings) on 16 vCPUs (AMD EPYC), summing to 21 min.", "r²SCAN relaxation, 3 runs (spin-polarised): from 27 s (9 atoms, 392 k-points, 6 steps) to 68 s (18 atoms, 225 k-points, 10 steps) on 16 vCPUs (AMD EPYC), summing to 2.1 min.", "r²SCAN single point (9 atoms, 432 k-points, spin-polarised, light settings): 2.4 min on 16 vCPUs (AMD EPYC).", "r²SCAN single point with band energies, 2 runs (9 atoms, 972 k-points, bands at 293 k-points, spin-polarised): 27 to 36 s each on 16 vCPUs (AMD EPYC).", "Together these used 7.1 vCPU-hours."]}}